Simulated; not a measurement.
{"property": "XPS core-level shifts at a defect", "host": "hexagonal La₂O₃", "formula": "La2O3", "space_group": "P-3m1", "defect": "Ge on a site of La next to an interstitial O", "symbol": "Ge_La–O_i(-1)", "charge": -1, "series": ["Core-level shifts of Ge in hexagonal La₂O₃", "Core-level shifts of the host's atoms around a guest on a site of La next to an interstitial O in hexagonal La₂O₃"], "method": "Every value is calculated by DFT, and not measured, in the plane-wave PAW program VASP 6.6.1. The cell has 120 sites, on a lattice from r²SCAN in our DFT code, with one mean-value k-point, a cutoff of 410 eV, a finer grid for the density than usual and the PAW files Ge_d_GW, La and O. The start is the lowest state of this charge in an earlier search of many sites, shapes and spins, in r²SCAN and HSE06. Its relaxation is in the meta-GGA r²SCAN, as a closed shell. That state's bonds, charges and core levels are used to choose at most three atoms, within 5.5 Å of the defect. On that structure, r²SCAN, the screened hybrid HSE06 and the GGA PBEsol give each one's binding energy as the difference of two total energies (ΔSCF), without and with a whole core hole. Its electron leaves the cell, the valence electrons relax, and the atoms and the other core electrons are held. The hole has no spin, and there is no spin–orbit coupling. Such an energy holds a constant of the PAW file, so only its shift is given, from a reference in the same supercell. Our own code aligns each cell with the perfect one by its far atoms' core levels, and takes out the potential of a charged defect's images, as Kumagai and Oba's point charges (Phys. Rev. B 89, 195205) in the crystal's calculated static permittivity. Bader charges are from critic2, with the smooth valence density summed in the whole density's basins, so they can differ from all-electron ones. The warm-ups start from neutral atoms' density, which in a charged cell draws a harmless warning from VASP's mixer (BRMIX).", "definitions": "A positive shift is to a higher binding energy. It's that between two peaks of one sample, with one Fermi level, in the limit of few defects. A defect that moves the Fermi level also moves all the peaks together, which isn't counted. A charged defect's own potential is counted, with no screening by free carriers or by a nearby defect of the other sign. The initial-state part is from the Kohn–Sham core level in the ground state, and the screening part is the rest, which is negative where the electrons screen the hole better than at the reference. The final state is the one that an SCF with a closed shell reached, and there are no satellites, widths or intensities. Few atoms lie beside a dilute defect, so a shift doesn't show that its peak could be seen. A small v is a vacancy.", "lab_check": "This method missed its lab check, whose mark was a mean miss of 25%. On 36 shifts of a host's atom with one or two known bonds changed, r²SCAN's mean miss was 0.63 eV, or 56% of the measured shifts' mean size (59% in HSE06 and 52% in PBEsol). Of the 34 that were measured at 0.3 eV or more, it gave 33 the right sign and 1 almost no shift, but it gave the smaller shift of Si–H in silicon the wrong sign. All are lines of O, C, Si, Ge or As, so no metal's line was checked, and none was measured at a lone defect in a bulk crystal. They are of the same bond at a surface, at an interface or in a film, where its strain, screening and charge differ. Our shift was too large in 13 of the 14 where our defect was charged (mostly O–H), and too small in 15 of the 22 where it was neutral. On 6 shifts between two forms of a guest, mostly in heavily doped or implanted samples, r²SCAN's mean miss was 2.55 eV (89%), with every sign right. Most of that miss is from two shifts in SiO₂ between forms of opposite charge, which it made about 2.5 times too large.", "known_error": "In our tests in r²SCAN, a cell about twice as large moved 35 shifts at 16 charged defects by a mean 0.02 eV (1.5% of their mean size) and at most 0.08, and 12 shifts at 6 neutral ones by a mean 0.04 eV (6%) and at most 0.15, at a deep defect in silicon. A cutoff of 600 eV with harder PAW files for the light elements moved 20 shifts by a mean 0.01 eV (0.7%). Like atoms' core levels in the perfect cells differ by up to 0.04 eV, and mostly by under 0.01, so a shift of under 0.1 eV means little. Searching 61 defects again, with three times the random moves, found a lower state at 7 of their 183 stable charges (4%).", "lines": [{"line": "Ge 2p", "atom": "Ge1", "which": "the defect's own Ge", "neighbours_in_r²SCAN": "4 O at 1.74 to 1.80 Å", "Bader_charge_in_r²SCAN_e": 2.38, "against": "the line of Ge_La(+1) in the same crystal", "shift_eV": {"r²SCAN": -0.69, "HSE06": -0.73, "PBEsol": -0.65}, "agreement_between_methods": "The three methods agree on the sign. They span 0.08 eV, or 12% of their mean size.", "parts_in_r²SCAN_eV": {"initial_state": -0.67, "screening": -0.02}, "alignment_and_images_included_in_r²SCAN_eV": -0.17, "reference_sites_in_r²SCAN": [{"neighbours": "4 O at 1.77 to 1.82 Å", "Bader_charge_e": 2.36}]}, {"line": "O 1s", "atom": "O2", "which": "part of the defect itself, on no site of O's own or sharing one", "neighbours_in_r²SCAN": "4 La at 2.30 to 2.63 Å and 3 O at 2.84 to 2.87 Å", "Bader_charge_in_r²SCAN_e": -1.36, "against": "the mean line of O's sites in the perfect crystal", "shift_eV": {"r²SCAN": -0.14, "HSE06": -0.13, "PBEsol": -0.13}, "agreement_between_methods": "The three methods agree on the sign. They span 0.01 eV, or 8% of their mean size.", "parts_in_r²SCAN_eV": {"initial_state": -0.31, "screening": 0.17}, "alignment_and_images_included_in_r²SCAN_eV": -0.2, "reference_sites_in_r²SCAN": [{"share": 0.33, "neighbours": "6 La at 2.73 Å", "Bader_charge_e": -1.44, "shift_from_the_mean_eV": -0.27}, {"share": 0.67, "neighbours": "4 La at 2.37 to 2.45 Å", "Bader_charge_e": -1.37, "shift_from_the_mean_eV": 0.13}]}, {"line": "O 1s", "atom": "O5", "which": "of the O at and around the defect, the one with the largest initial-state shift, which is on or near a site of its own, 1.8 Å from the nearest part of the defect", "neighbours_in_r²SCAN": "1 Ge at 1.80 Å and 3 La at 2.55 to 2.67 Å", "Bader_charge_in_r²SCAN_e": -1.37, "against": "the line of O on the same kind of site in the perfect crystal", "shift_eV": {"r²SCAN": 0.9, "HSE06": 0.93, "PBEsol": 0.8}, "shift_from_the_mean_line_of_all_its_sites_eV": {"r²SCAN": 1.04, "HSE06": 1.06, "PBEsol": 0.93}, "agreement_between_methods": "The three methods agree on the sign. They span 0.13 eV, or 15% of their mean size.", "parts_in_r²SCAN_eV": {"initial_state": 0.67, "screening": 0.23}, "alignment_and_images_included_in_r²SCAN_eV": -0.2, "reference_sites_in_r²SCAN": [{"share": 0.33, "neighbours": "6 La at 2.73 Å", "Bader_charge_e": -1.44, "shift_from_the_mean_eV": -0.27}, {"is_this_atom's": true, "share": 0.67, "neighbours": "4 La at 2.37 to 2.45 Å", "Bader_charge_e": -1.37, "shift_from_the_mean_eV": 0.13}]}], "structure_in_r²SCAN": {"shape": "One Ge lies on a 7-fold site of La, with 4 O at 1.74 to 1.80 Å. One O lies between the sites, with 4 La at 2.30 to 2.63 Å and 3 O at 2.84 to 2.87 Å. One O lies between the sites, with 1 Ge at 1.74 Å, 7 O at 2.42 to 2.88 Å and 3 La at 2.56 to 2.59 Å. A 4-fold site of O is empty, 2.27 Å from the Ge, 1.02 Å from the O and 4.01 Å from the O. The empty site of O is of kind 2 of 2, which has 4 La at 2.37 to 2.45 Å in the perfect crystal.", "largest_force_eV_per_Å": 0.04, "triplet_above_the_closed_shell_at_this_structure_and_k_point_eV": 4.18, "nearest_and_most_shifted_atoms": {"columns": "atom, x, y and z (Å from the defect's middle), Bader charge (e), and initial-state shift (eV; Ge 2p, La 3d and O 1s) from its own site in the perfect crystal, or for one of the defect's own atoms from its reference", "rows": ["Ge1 0.000 0.001 -0.958 +2.38 -0.67", "O2 0.000 0.006 2.338 -1.36 -0.31", "O3 0.000 -0.022 -2.696 -1.32 -0.14", "O4 0.000 1.713 -0.395 -1.37 +0.67", "O5 1.482 -0.855 -0.390 -1.37 +0.67", "O6 -1.482 -0.855 -0.390 -1.37 +0.67", "La7 0.000 2.290 2.095 +2.09 -0.09", "La8 1.994 -1.123 2.093 +2.09 -0.08", "La9 -1.994 -1.124 2.093 +2.09 -0.09", "O10 0.000 -0.085 -5.116 -1.33 -0.43", "La11 0.000 2.128 -4.089 +2.12 +0.18", "La12 1.882 -1.101 -4.116 +2.12 +0.11", "La13 -1.882 -1.101 -4.116 +2.12 +0.12", "La14 0.000 -0.065 4.967 +2.08 -0.07", "O15 2.401 1.409 -2.625 -1.39 -0.44", "O16 -2.400 1.409 -2.625 -1.39 -0.44", "La17 0.000 -4.612 -4.165 +2.08 -0.45", "La18 3.968 2.310 -4.154 +2.08 -0.49", "La19 -3.968 2.311 -4.153 +2.08 -0.49"]}, "references": {"Ge_La(+1)": "One Ge lies 0.79 Å from a 7-fold site of La, with 4 O at 1.77 to 1.82 Å."}, "primitive_cell_Å": ["3.9352 0.0000 0.0000", "-1.9676 3.4080 0.0000", "0.0000 0.0000 6.1270"], "supercell_matrix": [[2, 4, 0], [2, -2, 0], [-1, -2, -2]], "nearest_image_Å": 13.6}, "run_times": ["r²SCAN relaxation in VASP, with core levels and a triplet's single point, 2 runs (120 to 121 atoms): 2,466 to 3,034 s each on 16 vCPUs (AMD EPYC).", "r²SCAN relaxation of the perfect cell in VASP, with core levels (120 atoms): 924 s on 16 vCPUs (AMD EPYC).", "r²SCAN single point in VASP, for Bader charges, with no result: 3,294 s on 16 vCPUs (AMD EPYC).", "r²SCAN single point in VASP, and its Bader charges in critic2 (120 atoms): 334 s on 32 vCPUs (AMD EPYC).", "r²SCAN single point in VASP, and its Bader charges in critic2, 2 runs (120 to 121 atoms): 773 to 813 s each on 16 vCPUs (AMD EPYC, Intel Xeon).", "r²SCAN single points without a core hole and with each, in VASP, from a semilocal warm-up, 3 runs (120 to 121 atoms): 2,161 to 2,789 s each on 16 vCPUs (AMD EPYC).", "HSE06 single point without a core hole, in VASP, from a semilocal warm-up, 3 runs (120 to 121 atoms): 1,653 to 2,186 s each on 16 vCPUs (AMD EPYC, Intel Xeon).", "HSE06 single point with a core hole, in VASP, from a semilocal warm-up, 6 runs (120 to 121 atoms): 1,311 to 2,309 s each on 16 vCPUs (AMD EPYC).", "PBEsol single points without a core hole and with each, in VASP, from a semilocal warm-up, 3 runs (120 to 121 atoms): 292 to 1,022 s each on 16 vCPUs (AMD EPYC).", "PBEsol single point without a core hole, in VASP, from a semilocal warm-up (120 atoms): 240 s on 16 vCPUs (AMD EPYC)."]}